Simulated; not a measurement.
{"formula": "LaSe2", "space_group": "P4/nmm", "property": "Seebeck coefficient against doping and temperature", "of": {"carriers": "holes"}, "method": {"name": "Boltzmann equation at a constant relaxation time, on r²SCAN's bands with spin–orbit coupling and without rVV10", "program": "The DFT code and BoltzTraP2 26.3.1", "known_error": "In our tests on six undoped semimetals at 300 K, it had the wrong sign in four, and missed the measured coefficients by 9 to 177 μV/K. In later tests with the DFT code on ScAs and WSi₂, whose bands overlap by over 1 eV, it had the right signs, and missed their small coefficients by up to 7 μV/K. Our only test on a doped crystal whose bands overlap by over 0.1 eV in r²SCAN was Cu₃SbSe₄, which is really a semiconductor, and there it missed measured coefficients by up to 340 μV/K. Our checks add no k-points between the lines that a note describes, so a value can occasionally be off by several times what they show, above all where many bands cross near an edge, as in a supercell."}, "notes": ["Each mass is that of one parabolic band with as many holes and the same conductivity or Seebeck coefficient. Those are of the holes alone, and count the undoped crystal's own among them. The Seebeck mass is null where no such band was found.", "While one sign of carrier conducts, the coefficient depends on how the relaxation time changes with energy, and not on its length. The second set of values has scattering in proportion to the density of states, which in doped crystals missed measurements by more, nearly always falling short, and sometimes had the wrong sign. Among undoped semimetals it had the measured sign in CoSi, NbP, NbAs, TaAs and ScAs, but on r²SCAN's bands not in Fe₂VAl.", "The highest power factor is sought among the dopings of 10¹⁷ to 10²¹ per cm³ that give the coefficient the carriers' own sign, and leave the Fermi level within 0.5 eV of the overlap.", "Doping only moves the Fermi level in the static crystal's bands, which is crude at 10²¹ per cm³. Phonon drag and polarons are left out, and whether the crystal can be so doped or so heated isn't calculated.", "The remaining notes are on the crystal's structure and ground state.", "A real form can lie above another if it is made at high pressure or temperature. DFT can also misrank two forms, as r²SCAN puts rutile above anatase, and hcp Co above bcc."], "caution": "Some of these results are doubtful; see the notes after them.", "values": {"net_doping_per_cm3": [1e+18, 1e+19, 1e+20, 1e+21], "seebeck_coefficient_microvolt_per_K": {"300 K": [1, 1, 1, 0], "600 K": [2, 2, 1, 0], "900 K": [2, 2, 2, 0]}, "seebeck_coefficient_with_scattering_by_density_of_states_microvolt_per_K": {"300 K": [2, 2, 2, -1], "600 K": [4, 4, 3, -1], "900 K": [7, 7, 6, 0]}, "seebeck_coefficient_by_axis_microvolt_per_K": {"a": {"300 K": [1, 1, 1, 0], "600 K": [2, 2, 1, 0], "900 K": [2, 2, 2, 0]}, "c": {"300 K": [null, null, null, null], "600 K": [null, null, null, null], "900 K": [null, null, null, null]}}, "conductivity_over_relaxation_time_1e18_per_ohm_m_s": {"300 K": [490, 490, 490, 490], "600 K": [490, 490, 490, 490], "900 K": [490, 490, 490, 490]}, "conductivity_over_relaxation_time_by_axis_1e18_per_ohm_m_s": {"a": {"300 K": [740, 740, 740, 740], "600 K": [740, 740, 740, 740], "900 K": [730, 730, 730, 740]}, "c": {"300 K": [null, null, null, null], "600 K": [null, null, null, null], "900 K": [null, null, null, null]}}, "undoped_seebeck_coefficient_microvolt_per_K": {"300 K": 1, "600 K": 2, "900 K": 2}, "undoped_seebeck_coefficient_with_scattering_by_density_of_states_microvolt_per_K": {"300 K": 2, "600 K": 4, "900 K": 7}, "undoped_seebeck_coefficient_by_axis_microvolt_per_K": {"a": {"300 K": 1, "600 K": 2, "900 K": 2}, "c": {"300 K": null, "600 K": null, "900 K": null}}, "undoped_conductivity_over_relaxation_time_1e18_per_ohm_m_s": {"300 K": 490, "600 K": 490, "900 K": 490}, "undoped_conductivity_over_relaxation_time_by_axis_1e18_per_ohm_m_s": {"a": {"300 K": 740, "600 K": 740, "900 K": 730}, "c": {"300 K": null, "600 K": null, "900 K": null}}, "undoped_carriers_of_each_sign_per_cm3": {"300 K": 3.3e+21, "600 K": 3.3e+21, "900 K": 3.4e+21}, "fermi_level_below_the_valence_band_top_eV": {"300 K": [1.88, 1.88, 1.9, 2.05], "600 K": [1.88, 1.89, 1.9, 2.05], "900 K": [1.88, 1.89, 1.9, 2.05]}, "conductivity_mass_in_electron_masses": {"300 K": [0.39, 0.39, 0.39, 0.42], "600 K": [0.39, 0.39, 0.4, 0.42], "900 K": [0.4, 0.4, 0.4, 0.42]}, "seebeck_mass_in_electron_masses": {"300 K": [null, null, null, null], "600 K": [0.32, 0.32, null, null], "900 K": [0.32, 0.32, 0.32, null]}, "highest_power_factor_over_relaxation_time_1e10_W_per_m_K2_s": {"300 K": null, "600 K": null, "900 K": null}, "doping_at_that_power_factor_per_cm3": {"300 K": null, "600 K": null, "900 K": null}, "seebeck_coefficient_at_that_power_factor_microvolt_per_K": {"300 K": null, "600 K": null, "900 K": null}, "overlap_of_these_bands_eV": 3.83}, "structure": {"origin_choice": 2, "cell": {"a": 4.213, "c": 8.636}, "sites": [["La", "2c", 0.25, 0.25, 0.2754], ["Se", "2a", 0.75, 0.25, 0], ["Se", "2c", 0.25, 0.25, 0.6345]], "relaxed_in": "r²SCAN+rVV10", "starting_structure": "a calculated one from the Materials Project"}, "ground_state": {"method": "r²SCAN+rVV10", "program": "dft", "energy_above_hull_meV_per_atom": 35, "magnetic_order": "none"}, "notes_on_the_results": {"notes": ["The undoped crystal's own electrons and holes change the coefficient by 10 μV/K or more up to 10²⁰ per cm³ at 300 K, up to 10²¹ at 600 K and up to 10²¹ at 900 K, and the second set's often at heavier doping and lower temperature too. Those values hang on the overlap, and on giving electrons and holes the same relaxation time. r²SCAN can close a real gap.", "The bands have an overlap of 3.83 eV, against an overlap of 3.85 eV without spin–orbit coupling. A narrow gap or an overlap can change much with the method, and these results with it. r²SCAN puts empty f bands too low and filled ones too high, so these results would be unreliable if the narrow f bands of La lay near a band edge, which this calculation doesn't tell.", "Within 0.3 eV of their top, the valence bands have maxima at a point near k = (0.5, 0.5, 0.08) (2 valleys) and at A (one valley, 0.02 eV lower). Here k is in the reciprocal axes of the conventional cell. Valleys with a barrier of under 15 meV between them count as one. Where two bands cross, the interpolation can make the crossing look like a valley.", "The sums count the calculated bands' states within 1.2 eV of the band edges, with BoltzTraP2's limit on the Fermi function's argument (fd._FD_XMAX) set to 60. For the second set, our script finds the mean squared velocity at each energy in bins of 0.005 meV, on up to eight randomly shifted k-meshes.", "BoltzTraP2 interpolated the bands from 1,347 k-points that symmetry leaves distinct, and misses further points in and around the overlap by about 6 meV. The crystal's lattice planes lie up to 8.6 Å apart, so each k-point near a band edge was put on a line of 12 across the zone, at right angles to those planes. As a check, the sums were repeated with lines of half as many, and with a Fourier series that is smoother from one line to the next, and on a coarser mesh of the interpolated bands, each time with other random shifts. That changes the given tables of Seebeck coefficients and conductivities by 5% or less, with a coefficient's size taken as at least 86 μV/K and at most 500. Any that it changes by over 5%, or doesn't give, is null, as is an axis's coefficient wherever its conductivity is. So is any mass or power factor that rests on one, or itself changes by over 10%, or whose best doping isn't settled.", "If the real crystal has a gap, even HSE06 may leave it too narrow or closed, since the structure was relaxed without one, which can move the bonds that set it.", "The undoped values hang on the overlap, and the coefficient above all on the assumption that electrons and holes have the same relaxation time.", "The values without an axis are for grains of all orientations side by side. It can conduct under 5% as well along c as it does at best, so the coefficient there is of little use, and a few carriers of the other sign can set it.", "The remaining notes are on the crystal's structure and ground state.", "The crystal lies 35 meV per atom above another structure of this formula, one from the Materials Project in space group P2_1/c."]}, "run_times": {"this_property": ["r²SCAN single point, 2 runs (6 atoms): 4 s (64 k-points) and 10 s (576 k-points) on 4 vCPUs (AMD EPYC).", "r²SCAN single point with band energies (6 atoms, 294 k-points, bands at 148 k-points): 12 s on 4 vCPUs (Intel Xeon).", "r²SCAN+SOC single point with band energies, 4 runs (6 atoms, 384 k-points): from 15 s (bands at 40 k-points) to 64 s (bands at 252 k-points) on 16 vCPUs (Intel Xeon), summing to 2.8 min.", "r²SCAN+SOC single point with band energies, 3 runs (6 atoms, 384 k-points, bands at 206 k-points): 66 to 81 s each on 4 vCPUs (Intel Xeon), summing to 3.8 min.", "BoltzTraP2, band interpolation and Boltzmann transport, 4 runs (6 atoms, 17 bands): from 50 s to 2.3 min (both of those: 1,347 irreducible k-points) on 4 vCPUs (AMD EPYC), summing to 5.9 min.", "BoltzTraP2, band interpolation and search for valleys (6 atoms, 17 bands, 735 irreducible k-points): 23 s on 4 vCPUs (AMD EPYC).", "Together these used 87 vCPU-minutes."]}}